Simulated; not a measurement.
{"formula": "Rb3Ba2RhO6", "space_group": "C2/m", "property": "Bader charges", "method": {"name": "r²SCAN, with Bader's analysis of the density", "program": "our DFT code", "known_error": "In our tests on over 100 crystals, our DFT code's and VASP's mean charges of an element differed by 0.01 e in the median, and by about 0.3 e at most, in perchlorates, where our DFT code's match a calculation with all the electrons."}, "notes": ["Sites are numbered by element in the order of the structure's list, and are given only where an element's atoms differ by 0.05 e or more.", "A range is over the atoms of one site, which the magnetic order or its distortion makes unlike.", "A Bader charge is not an oxidation state: in a salt it's usually smaller, and in an alloy it also counts how the atoms share the space.", "Our own script averages the atoms' charges, and gives any maximum of the density on a bond between two like atoms of a non-metal or metalloid to those atoms.", "The remaining notes are on the crystal's structure and ground state.", "r²SCAN can choose the wrong magnetic order, or give one to a crystal that really has none."], "caution": "The crystal's structure or ground state is in some doubt; see the notes after the results.", "values": {"mean_charges_e": {"Rb": 0.81, "Ba": 1.52, "Rh": 1.74, "O": -1.2}, "charges_of_unlike_sites_e": {"O1": -1.23, "O2": {"from": -1.23, "to": -1.15}}, "mean_basin_volumes_Å3": {"Rb": 24.8, "Ba": 24.0, "Rh": 11.1, "O": 15.0}}, "structure": {"cell": {"a": 6.362, "b": 11.062, "c": 6.706, "beta": 108.56}, "sites": [["Rb", "2a", 0, 0, 0], ["Rb", "4g", 0, 0.3402, 0], ["Ba", "4h", 0, 0.1667, 0.5], ["Rh", "2d", 0, 0.5, 0.5], ["O", "4i", 0.2926, 0, 0.6841], ["O", "8j", 0.1898, 0.3707, 0.6816]], "relaxed_in": "r²SCAN", "starting_structure": "a calculated one from the Alexandria database"}, "ground_state": {"method": "r²SCAN", "program": "our DFT code", "energy_above_hull_meV_per_atom": 50, "magnetic_order": "ferromagnetic", "kind_of_order_is_decided_in_this_method": false}, "notes_on_the_results": {"notes": ["The remaining notes are on the crystal's structure and ground state.", "The magnetic order is undecided, since the lowest states are too close to rank with confidence.", "The gap depends on the order: in r²SCAN and on the same k-points, another state, with opposed spins and no net moment, has a gap that is 0.16 eV wider.", "A distortion to a lower symmetry shifts atoms by up to 0.06 Å, which is averaged out in the structure that is given.", "Without a U, the gap in r²SCAN of a compound with moments on an open d shell can be several times too narrow.", "The ground state leaves out spin–orbit coupling, which is strong on Rh, and can change or remove the moments, and with them the order and any gap."]}, "run_times": {"this_property": ["Our DFT code, r²SCAN single point with Bader charges (24 atoms, 108 k-points, spin-polarised): 96 s on 16 vCPUs (Intel Xeon)."]}}